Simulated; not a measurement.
{"formula": "Ti3Ta2C4", "space_group": "C2/m", "property": "optical response and colour of a metal", "method": {"name": "r²SCAN", "program": "dft", "known_error": "In our tests on 21 metals, its reflectance near 633 nm missed the measured one by 4 percentage points in the median, but by 19 to 28 in copper, TiN and AuAl₂, and in an earlier test by 38 in VN."}, "notes": ["The spectrum is that of independent particles, without local fields or spin–orbit coupling. The free electrons' damping isn't calculated, but taken as 0.1 eV. The transitions between bands are smeared by 0.1 eV, and their lifetimes, which would smooth peaks and dips, are left out.", "A reflectance is a flat surface's at normal incidence, and the colour is that of its mirror reflection in daylight. They and ε are means over polarisations. The film is free-standing and has that mean ε, and the sunlight is AM1.5G. The sphere is far smaller than the wavelength, and a value for a range is a mean over photon energy.", "The lowest plasmon is taken as the first energy at which ε₁ rises through zero with an ε₂ under 2, or under 5 if that zero is sharp. The strongest peak of energy loss can lie far higher. Over 8 eV ε₁ often grazes zero, so the plasmon can be many eV wide, and another zero could have counted. Its energy hasn't been tested against measurement."], "values": {"unscreened_plasma_energy_of_free_electrons_eV": 3.29, "least_unscreened_plasma_energy_over_polarisations_eV": 2.81, "polarisation_of_plasmon_and_onset": "in the direction in which the crystal conducts best", "lowest_plasmon_eV": 22.88, "interband_onset_eV": null, "reflectance_percent": {"450 nm": 46, "550 nm": 51, "633 nm": 50, "650 nm": 50}, "permittivity_at_633_nm": {"ε1": 6.4, "ε2": 21}, "interband_ε2": {"0.5 eV": 48, "0.75 eV": 31, "1 eV": 28, "1.25 eV": 23, "1.5 eV": 20, "2 eV": 21, "3 eV": 14, "5 eV": 9.6}, "colour_CIELAB": {"L*": 76, "a*": -2, "b*": 4, "C*": 4}, "sunlight_absorbed_by_an_opaque_piece_percent": 48, "daylight_through_a_10_nm_film_percent": 22, "width_of_hyperbolic_range_eV": 0.0, "absorption_of_a_small_sphere_in_water_um2_per_um3": {"400 to 700 nm": 13, "700 to 1350 nm": 5.2}, "mean_interband_ε2_from_800_to_2500_nm": 28}, "structure": {"cell": {"a": 10.206, "b": 3.108, "c": 7.524, "beta": 119.34}, "sites": [["Ti", "2a", 0, 0, 0], ["Ti", "4i", 0.2063, 0, 0.812], ["Ta", "4i", 0.3971, 0, 0.6106], ["C", "4i", 0.1995, 0, 0.2992], ["C", "4i", 0.3984, 0, 0.1009]], "relaxed_in": "r²SCAN", "starting_structure": "a calculated one from the Alexandria database"}, "ground_state": {"method": "r²SCAN", "program": "dft", "energy_above_hull_meV_per_atom": 35, "magnetic_order": "none"}, "notes_on_the_results": {"notes": ["The free electrons' plasma energy is 3.29 eV (3.7 along b, 3.3 at 11° from a and 2.8 at 18° from c). The plasmon is given for light polarised in the direction in which the crystal conducts best. That polarisation's ε₁ first rises through zero at 0.69 eV, but with an ε₂ of 31 that is too damped to count as a plasmon. The lowest zero that is sharp, or has little loss, is the plasmon at 22.88 eV.", "For light polarised in the direction in which the crystal conducts best, the ε₂ of the transitions between bands is already over 1 at 0.3 eV, the lowest energy that is looked at, so no onset is given. A clear window, in which it stays under 1 just above the plasmon, is looked for only where the plasmon lies under 5 eV.", "At 633 nm, depending on the polarisation, the reflectance runs from 45 to 55%, a contrast of 9 points by the unrounded values.", "The absorption of a small sphere of it in water has no strong, clear peak between 0.5 and 5 eV, but rises to 45 μm² per μm³ by 5 eV. The sphere's plasmon needs ε₁ near −3.5 and a small ε₂.", "From 4.24 eV to 4.85 eV, ε₁ is negative for one polarisation and positive for another, and that is the widest of several such stretches. But to count as hyperbolic it has to be larger in size than ε₂ in both, and no such range is 0.05 eV wide. Within that stretch it comes nearest at 4.40 eV, where ε is −0.77 + 12i perpendicular to the bc plane and 1.3 + 10i along c."]}, "run_times": {"this_property": ["r²SCAN single point with independent-particle optics (9 atoms, 675 k-points, 60 empty bands): 5.4 min on 16 vCPUs (AMD EPYC)."]}}